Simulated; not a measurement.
{"formula": "Ca2BN2Br", "space_group": "R-3m", "property": "electric field gradients and quadrupole couplings", "method": {"name": "r²SCAN", "program": "dft", "known_error": "In our tests on 74 crystals, 83 quadrupole couplings of various elements lay typically 10% from the measured ones, and within 25% four times in five, though small ones can be far off."}, "notes": ["The gradients are for atoms at rest. Vzz is the tensor's principal value of largest size. A coupling is the size of eQVzz/h, for the isotope's tabulated quadrupole moment Q (Stone, IAEA, INDC(NDS)-0833, 2021).", "The remaining notes are on the crystal's structure and ground state.", "The gap in r²SCAN is typically 20 to 30% too narrow, by our tests."], "structure": {"cell": {"a": 3.858, "c": 25.866}, "sites": [["Ca", "6c", 0, 0, 0.2512], ["B", "3a", 0, 0, 0], ["N", "6c", 0, 0, 0.0518], ["Br", "3b", 0, 0, 0.5]], "relaxed_in": "r²SCAN", "starting_structure": "a calculated one, made by putting other elements into a structure from the Materials Project or the Crystallography Open Database and relaxing it with the learned potential PET-OMat"}, "values": {"sites": {"Ca": {"Vzz_1e21_V_per_m2": 4.64, "asymmetry": 0.0, "isotope": "43Ca", "quadrupole_coupling_size_MHz": 4.58, "highest_NQR_line_MHz": 0.981}, "B": {"Vzz_1e21_V_per_m2": -3.63, "asymmetry": 0.0, "isotope": "11B", "quadrupole_coupling_size_MHz": 3.56, "highest_NQR_line_MHz": 1.78}, "N": {"Vzz_1e21_V_per_m2": -0.44, "asymmetry": 0.0, "isotope": "14N", "quadrupole_coupling_size_MHz": 0.217, "highest_NQR_line_MHz": 0.163}, "Br": {"Vzz_1e21_V_per_m2": 5.61, "asymmetry": 0.0, "Vzz_axis": "along c", "isotope": "79Br", "quadrupole_coupling_size_MHz": 41.9, "highest_NQR_line_MHz": 20.9}}}, "ground_state": {"method": "r²SCAN", "program": "dft", "energy_above_hull_meV_per_atom": 0, "magnetic_order": "none"}, "notes_on_the_results": {"notes": ["By Löwdin's projections, Br's p orbital along the axis of Vzz holds 1.79 electrons, and the two across it 1.84 each on average. These counts move charge from anions to cations, so they compare only between sites with like neighbours, and to about 0.03 electron. In our tests an imbalance of under 0.2 electron followed the gradient poorly."]}, "run_times": {"this_property": ["r²SCAN single point with electric field gradients (6 atoms, 432 k-points): 6 s on 4 vCPUs (Intel Xeon).", "r²SCAN single point (6 atoms, 432 k-points): 13 s on 4 vCPUs (Intel Xeon).", "Together these used 76 vCPU-seconds."]}}